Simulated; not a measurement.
{"formula": "In2AsSe", "space_group": "P4/mmm", "property": "relaxed structure and formation energy", "method": {"name": "r²SCAN", "program": "dft", "known_error": "On compounds other than oxides and halides in our tests, it missed measured formation enthalpies by 0.06 eV per atom and volumes by 1.6% on average. Its competing phases and elements may have used any of our builds. Put on one zero, their energies agreed within 0.13 meV per atom in nine of ten, but about one magnetic run in fifty ended in another state."}, "notes": ["A learned potential took the relaxation's first steps, and DFT finished it. No distortion of lower symmetry was looked for, except any that an order of spins or orbitals brings, so the crystal may be unstable against one.", "The hull is built from a list of measured and predicted phases of these elements, in the same method. Most of those were relaxed by a learned potential and then loosely by DFT, which in a few left the potential's cell as it was.", "The states at the Fermi level are averaged over about 0.1 eV.", "A label such as In1 counts that element's sites, in the structure's order."], "values": {"formation_energy_eV_per_atom": -0.414, "energy_above_hull_meV_per_atom": 122, "cohesive_energy_eV_per_atom": 2.96, "band_gap_eV": 0.0, "states_at_fermi_level_per_eV_per_atom": 0.22, "unenhanced_sommerfeld_coefficient_mJ_per_K2_per_mol_of_atoms": 0.51, "density_g_per_cm3": 6.71, "volume_Å3_per_atom": 23.73, "magnetic_order": "none", "dimensions_of_bonding": 3, "is_polar": false, "nearest_neighbours_Å": {"In–As": 2.86, "In–Se": 2.86}, "neighbours": {"In1": "2 As at 2.86 Å and 4 Se at 2.88 Å [InAs₂Se₄ octahedron]", "In2": "2 Se at 2.86 Å and 4 As at 2.88 Å [InSe₂As₄ octahedron]", "As": "6 In (2 at 2.86 and 4 at 2.88 Å)", "Se": "6 In (2 at 2.86 and 4 at 2.88 Å)"}, "lowest_mixture_of_other_formulas": [{"formula": "InAs", "space_group": "F-43m", "share_of_atoms": 0.5, "formation_energy_eV_per_atom": -0.39, "structure_is_from": "the Materials Project"}, {"formula": "InSe", "space_group": "P6_3/mmc", "share_of_atoms": 0.5, "formation_energy_eV_per_atom": -0.682, "structure_is_from": "the Materials Project"}], "energy_above_that_mixture_meV_per_atom": 122}, "structure": {"cell": {"a": 4.076, "c": 5.715}, "sites": [["In", "1a", 0, 0, 0], ["In", "1d", 0.5, 0.5, 0.5], ["As", "1b", 0, 0, 0.5], ["Se", "1c", 0.5, 0.5, 0]], "relaxed_in": "r²SCAN", "before_relaxation": {"source": "a calculated one from the Alexandria database", "space_group": "P4/mmm", "cell": {"a": 4.117, "c": 5.759}, "sites": [["In", "1a", 0, 0, 0], ["In", "1d", 0.5, 0.5, 0.5], ["As", "1b", 0, 0, 0.5], ["Se", "1c", 0.5, 0.5, 0]]}}, "notes_on_the_results": {"notes": ["Through its 2 As and 4 Se, In1 shares edges with 12 In, and corners with 6 In (In–As/Se–In 180°). Through its 4 As and 2 Se, In2 shares edges with 12 In, and corners with 6 In (In–Se/As–In 180°).", "The formation energy is relative to tetragonal In, black As (not its usual form) and trigonal Se.", "Another structure of this formula, one from the Materials Project in space group P-4m2, lies 73 meV per atom above the crystal.", "No moments survive from a start with parallel spins."]}, "run_times": {"relaxation_and_ground_state": ["The learned potential PET-MAD, first guess at the structure, which DFT may not use (4 atoms): 15 s on 4 vCPUs (AMD EPYC).", "r²SCAN single point, 3 runs (4 atoms): from 4 s (96 k-points, spin-polarised) to 6 s (360 k-points, spin-polarised, light settings) on 4 vCPUs (AMD EPYC), summing to 14 s.", "r²SCAN relaxation, 2 runs (4 atoms, 4 steps): 6 s (392 k-points) and 15 s (2,048 k-points) on 4 vCPUs (AMD EPYC 9R45).", "r²SCAN single point with band energies (4 atoms, 490 k-points, bands at 205 k-points): 9 s on 4 vCPUs (Intel Xeon 6975P-C).", "Together these used 3.9 vCPU-minutes."]}}